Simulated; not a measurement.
{"material": "amorphous Hf₀.₈Be₀.₂O₁.₈ on Si", "family": "amorphous insulators on silicon, germanium and other cubic channels", "design": {"channel": "Si", "host": "Hf", "guest": "Be", "share": 0.2, "nitrogen": 0}, "what": "one periodic stack of amorphous Hf₀.₈Be₀.₂O₁.₈ and Si(001), with two interfaces", "formula": "Be8Hf32O88Si88", "method": "A stack is periodic, with two abrupt interfaces on Si(001), and has no native oxide, interlayer, hydrogen or fixed charge. The insulator has just enough extra anions to take the electrons of the faces' cut bonds. The insulator was melted and quenched between the faces by the learned potential PET-MAD, with every mass set to 25 u, under restraints that keep the channel whole, its back bonds free of anions, the anions apart and the film unpolarised. Then r²SCAN relaxed it for up to about eight steps at one k-point, with the channel's inner planes held, and lined up the two sides by the potentials at their atoms. The insulator's edges are medians over 6 cells of the glass alone, which PET-MAD quenched and r²SCAN relaxed. They are from PBE0 with 1/ε∞ of exact exchange, in one snapshot of PET-MAD's zero-point and 300 K vibrations. The channel's edges are HSE06's at r²SCAN's lattice, with the valence edge raised as spin–orbit coupling raises r²SCAN's. The code is our DFT code, but for the channel's lattice and spin–orbit shift and the glass's ε∞, which are VASP's.", "check_against_measurements": {"summary": "This method failed its check, against internal photoemission from one group on 12 channels and photoemission from seven groups on silicon. Between channels, a change in the insulator's conduction edge over the channel's valence edge was 0.68 eV off (root mean square), where 0.5 was allowed and predicting no change gives 0.70. A change of insulator was 0.69 eV off for electrons, against 0.64, and 0.87 for holes, against 0.92. Without silica, both were about twice as far off as predicting no change. Against internal photoemission, the conduction edges of insulators other than silica lay 0.5 eV too low on silicon, on average, and 0.5 eV too high on germanium. Barriers for holes were 0.7 eV too high on average, and Al₂O₃'s and HfO₂'s on silicon 0.9 to 2.3 eV too high. Nine of the alloy channels weren't compared, SiGe among them. The channel's gap, which the barrier for electrons subtracts, is unchecked, as are the density, the permittivity and the bonds.", "properties": {}}, "caveats": ["The potential feels no long-range field, and it sets where the ions near the interface end up, and so the interface's dipole. Melting eight pairs again in r²SCAN moved their mean barriers by up to 0.7 eV, and the standard errors leave that out.", "A stack has a gap if r²SCAN gives it over 0.3 eV at its one k-point. The others are averaged in, and the mean is unsound if they are the majority.", "By our own rule, a cell is partly crystallised if its cations' strongest Bragg peak is over half a perfect crystal's. Glassy ones have 0.15 to 0.4 of it, and some lie between.", "The hybrid's gaps of these glasses can miss those of real films by about 2 eV either way. Silica's is 9.9 eV against a measured 8.9 (Afanas'ev and Stesmans, 2000)."], "against_photoemission": "This very pair wasn't compared. In the check's HfO₂ on Si, the insulator's conduction edge over the channel's valence edge is 0.65 eV below the median of 3 series of measurements (whose values span 0.1 eV), and the barrier for holes is 1.12 eV above the median of 6 series of measurements (whose values span 0.6 eV). In the check's Hf₀.₉Si₀.₁O₂ on Si, the insulator's conduction edge over the channel's valence edge is 0.25 eV below one group's measured value, and the barrier for holes is 0.63 eV above one group's measured value. This design may miss by another amount.", "this_stack": {"electron_barrier_ev": 1.352, "hole_barrier_ev": 3.794, "r2scan_gap_at_one_k_point_ev": 0.862}, "mean_of_all_stacks": {"electron_barrier_ev": 1.493, "hole_barrier_ev": 3.652, "percent_with_a_gap": 100.0}, "partly_crystallised": false, "strongest_bragg_peak_of_the_cations": 0.38, "mean_atom_of_the_channel_faces": {"bonds_to_insulator_anions": 2.0, "bonds_to_insulator_cations": 0.0, "bonds_along_the_face": 0.0, "share_with_under_four_bonds": 0.062}, "largest_force_left_ev_angstrom": 0.123, "quench_ps": 13.8, "structure_from_learned_potential": {"lattice_angstrom": [[10.88, 0.0, 0.0], [0.0, 10.88, 0.0], [0.0, 0.0, 29.783]], "sites_fractional": [["Si", 0.0119, 0.0197, 0.4561], ["Si", 0.2284, 0.2173, 0.4618], ["Si", 0.9781, 0.4656, 0.4623], ["Si", 0.2624, 0.7795, 0.4527], ["Si", 0.4832, 0.9781, 0.4531], ["Si", 0.7616, 0.2706, 0.4524], ["Si", 0.5306, 0.5206, 0.4547], ["Si", 0.7268, 0.7377, 0.4589], ["Si", 0.1263, 0.369, 0.4156], ["Si", 0.3765, 0.1292, 0.4128], ["Si", 0.1191, 0.8816, 0.4089], ["Si", 0.3731, 0.6237, 0.4137], ["Si", 0.6296, 0.3829, 0.4068], ["Si", 0.8753, 0.1287, 0.4098], ["Si", 0.6276, 0.8736, 0.4091], ["Si", 0.8814, 0.6265, 0.418], ["Si", 0.0028, 0.2516, 0.3654], ["Si", 0.252, 0.0035, 0.3652], ["Si", 0.9978, 0.7484, 0.3669], ["Si", 0.2491, 0.4972, 0.3681], ["Si", 0.5002, 0.2527, 0.3658], ["Si", 0.7519, 0.0013, 0.3652], ["Si", 0.4973, 0.7473, 0.3654], ["Si", 0.7584, 0.5085, 0.3654], ["Si", 0.125, 0.125, 0.3196], ["Si", 0.375, 0.375, 0.3196], ["Si", 0.125, 0.625, 0.3196], ["Si", 0.375, 0.875, 0.3196], ["Si", 0.625, 0.125, 0.3196], ["Si", 0.875, 0.375, 0.3196], ["Si", 0.625, 0.625, 0.3196], ["Si", 0.875, 0.875, 0.3196], ["Si", 0.0, 0.0, 0.274], ["Si", 0.25, 0.25, 0.274], ["Si", 0.0, 0.5, 0.274], ["Si", 0.25, 0.75, 0.274], ["Si", 0.5, 0.0, 0.274], ["Si", 0.75, 0.25, 0.274], ["Si", 0.5, 0.5, 0.274], ["Si", 0.75, 0.75, 0.274], ["Si", 0.125, 0.375, 0.2283], ["Si", 0.375, 0.125, 0.2283], ["Si", 0.125, 0.875, 0.2283], ["Si", 0.375, 0.625, 0.2283], ["Si", 0.625, 0.375, 0.2283], ["Si", 0.875, 0.125, 0.2283], ["Si", 0.625, 0.875, 0.2283], ["Si", 0.875, 0.625, 0.2283], ["Si", 0.0, 0.25, 0.1827], ["Si", 0.25, 0.0, 0.1827], ["Si", 0.0, 0.75, 0.1827], ["Si", 0.25, 0.5, 0.1827], ["Si", 0.5, 0.25, 0.1827], ["Si", 0.75, 0.0, 0.1827], ["Si", 0.5, 0.75, 0.1827], ["Si", 0.75, 0.5, 0.1827], ["Si", 0.125, 0.125, 0.137], ["Si", 0.375, 0.375, 0.137], ["Si", 0.125, 0.625, 0.137], ["Si", 0.375, 0.875, 0.137], ["Si", 0.625, 0.125, 0.137], ["Si", 0.875, 0.375, 0.137], ["Si", 0.625, 0.625, 0.137], ["Si", 0.875, 0.875, 0.137], ["Si", 0.0039, 0.9915, 0.092], ["Si", 0.2494, 0.2501, 0.0907], ["Si", 0.9938, 0.5019, 0.0877], ["Si", 0.2493, 0.7528, 0.0909], ["Si", 0.4969, 0.9972, 0.0902], ["Si", 0.7505, 0.2523, 0.0926], ["Si", 0.5067, 0.4922, 0.0914], ["Si", 0.7558, 0.7453, 0.0887], ["Si", 0.1103, 0.3589, 0.0438], ["Si", 0.3708, 0.1252, 0.044], ["Si", 0.1274, 0.8744, 0.0419], ["Si", 0.3794, 0.6222, 0.0487], ["Si", 0.6425, 0.3819, 0.0449], ["Si", 0.8705, 0.1144, 0.0514], ["Si", 0.6237, 0.8673, 0.0454], ["Si", 0.8719, 0.6204, 0.0352], ["Si", 0.9967, 0.2093, 0.9997], ["Si", 0.2243, 0.0261, 0.9954], ["Si", 0.0311, 0.729, 0.9932], ["Si", 0.2191, 0.5199, 0.0148], ["Si", 0.5252, 0.237, 0.0061], ["Si", 0.7237, 0.0221, 0.0039], ["Si", 0.5187, 0.722, 0.0002], ["Si", 0.7336, 0.5437, 0.9739], ["Hf", 0.5918, 0.8774, 0.549], ["O", 0.8366, 0.8845, 0.7688], ["Hf", 0.3026, 0.7102, 0.5576], ["O", 0.3602, 0.0206, 0.8524], ["O", 0.1188, 0.6148, 0.8671], ["O", 0.628, 0.6286, 0.4707], ["O", 0.5314, 0.2283, 0.7839], ["O", 0.4338, 0.6495, 0.7076], ["O", 0.7075, 0.5838, 0.7942], ["Hf", 0.2239, 0.0204, 0.8059], ["O", 0.6204, 0.1268, 0.9896], ["O", 0.9351, 0.4147, 0.7423], ["O", 0.6444, 0.7732, 0.7329], ["Be", 0.1747, 0.5446, 0.8225], ["O", 0.2271, 0.6324, 0.7839], ["O", 0.4789, 0.7389, 0.5481], ["Hf", 0.551, 0.3519, 0.9058], ["Hf", 0.4033, 0.382, 0.5507], ["Hf", 0.5173, 0.3203, 0.6541], ["O", 0.3525, 0.7578, 0.8724], ["O", 0.0377, 0.4909, 0.5116], ["Hf", 0.9591, 0.4938, 0.6775], ["O", 0.7687, 0.5798, 0.7046], ["O", 0.2248, 0.9561, 0.6779], ["O", 0.4966, 0.7201, 0.79], ["O", 0.2141, 0.7594, 0.5038], ["Hf", 0.1176, 0.7828, 0.6447], ["O", 0.8654, 0.3687, 0.4706], ["O", 0.2219, 0.3779, 0.7618], ["Hf", 0.7607, 0.0241, 0.8944], ["O", 0.2962, 0.4693, 0.8419], ["O", 0.6574, 0.7695, 0.8565], ["O", 0.1214, 0.1148, 0.4727], ["O", 0.7121, 0.4211, 0.9376], ["Hf", 0.8892, 0.5326, 0.7945], ["O", 0.566, 0.9907, 0.8953], ["O", 0.1141, 0.1561, 0.6321], ["Hf", 0.5313, 0.109, 0.8419], ["O", 0.5114, 0.4235, 0.602], ["O", 0.1355, 0.6166, 0.9874], ["Be", 0.7261, 0.4555, 0.685], ["O", 0.1116, 0.1216, 0.9829], ["O", 0.141, 0.4599, 0.6825], ["O", 0.0125, 0.4009, 0.9065], ["Hf", 0.4369, 0.8181, 0.7357], ["Hf", 0.3633, 0.9812, 0.6352], ["O", 0.7858, 0.6357, 0.9342], ["O", 0.7439, 0.8144, 0.5083], ["O", 0.596, 0.5995, 0.9844], ["O", 0.7589, 0.8555, 0.6567], ["O", 0.3005, 0.8132, 0.6153], ["Hf", 0.0463, 0.0433, 0.6847], ["Hf", 0.2806, 0.5378, 0.7239], ["Be", 0.1368, 0.0506, 0.599], ["Hf", 0.4776, 0.1102, 0.7358], ["O", 0.318, 0.1513, 0.7715], ["Hf", 0.053, 0.2872, 0.7713], ["O", 0.2913, 0.5315, 0.5435], ["O", 0.7971, 0.2856, 0.5727], ["O", 0.8998, 0.2432, 0.9613], ["Be", 0.8603, 0.3503, 0.6098], ["O", 0.9429, 0.9637, 0.4989], ["O", 0.889, 0.6628, 0.8464], ["Be", 0.8039, 0.136, 0.7251], ["O", 0.0725, 0.9893, 0.7569], ["O", 0.2868, 0.2448, 0.5123], ["O", 0.2432, 0.3538, 0.5972], ["Be", 0.8273, 0.9342, 0.5222], ["O", 0.9671, 0.669, 0.7561], ["O", 0.4703, 0.2046, 0.5598], ["O", 0.1962, 0.7022, 0.7021], ["O", 0.6013, 0.4209, 0.7018], ["Be", 0.0593, 0.4846, 0.8725], ["Hf", 0.6688, 0.8532, 0.7984], ["Hf", 0.8619, 0.3139, 0.9004], ["O", 0.1377, 0.6516, 0.5939], ["O", 0.7448, 0.0035, 0.5581], ["Hf", 0.1107, 0.7929, 0.7555], ["O", 0.5259, 0.9961, 0.5061], ["Hf", 0.0144, 0.7674, 0.8764], ["O", 0.4914, 0.9538, 0.6906], ["O", 0.2819, 0.9757, 0.9488], ["O", 0.0588, 0.9397, 0.6156], ["Hf", 0.9292, 0.026, 0.8093], ["O", 0.4919, 0.4414, 0.4982], ["O", 0.6576, 0.2108, 0.8869], ["O", 0.2756, 0.0547, 0.5795], ["O", 0.0506, 0.4466, 0.8188], ["O", 0.6592, 0.1165, 0.7173], ["O", 0.6854, 0.2064, 0.4922], ["O", 0.3731, 0.8787, 0.4586], ["O", 0.0065, 0.8542, 0.6979], ["Hf", 0.7214, 0.6045, 0.873], ["O", 0.5154, 0.9681, 0.7792], ["Hf", 0.2162, 0.2932, 0.6623], ["O", 0.9891, 0.4198, 0.6126], ["Hf", 0.1187, 0.4816, 0.5705], ["O", 0.0974, 0.8727, 0.8267], ["O", 0.4457, 0.487, 0.7734], ["Hf", 0.6773, 0.0157, 0.6587], ["O", 0.8042, 0.4375, 0.8507], ["O", 0.0165, 0.7813, 0.9427], ["O", 0.8127, 0.3836, 0.6576], ["O", 0.9574, 0.6656, 0.6582], ["O", 0.8594, 0.0793, 0.6807], ["Be", 0.343, 0.1465, 0.548], ["Hf", 0.4061, 0.8993, 0.9089], ["O", 0.0906, 0.1504, 0.8178], ["Hf", 0.5919, 0.5837, 0.7426], ["O", 0.4695, 0.7918, 0.9566], ["Hf", 0.836, 0.7647, 0.7061], ["O", 0.4694, 0.3045, 0.9608], ["O", 0.7856, 0.9767, 0.9574], ["O", 0.3894, 0.1707, 0.6706], ["O", 0.8875, 0.1678, 0.7659], ["O", 0.4349, 0.2669, 0.8612], ["O", 0.8845, 0.149, 0.8684], ["O", 0.7063, 0.0263, 0.8244], ["O", 0.1014, 0.2142, 0.7116], ["O", 0.2856, 0.8776, 0.7655], ["Hf", 0.3705, 0.3345, 0.8002], ["O", 0.8866, 0.9125, 0.8662], ["Hf", 0.4066, 0.6189, 0.8377], ["Hf", 0.6671, 0.1763, 0.5578], ["O", 0.5417, 0.9535, 0.6072], ["O", 0.5398, 0.5256, 0.874], ["O", 0.3646, 0.3987, 0.684], ["O", 0.6305, 0.1811, 0.6294]]}, "structure_after_r2scan": {"lattice_angstrom": [[10.88, 0.0, 0.0], [0.0, 10.88, 0.0], [0.0, 0.0, 29.783]], "sites_fractional": [["Si", 0.0118, 0.0217, 0.4566], ["Si", 0.2272, 0.2182, 0.461], ["Si", 0.977, 0.4667, 0.4614], ["Si", 0.2622, 0.7817, 0.4523], ["Si", 0.4816, 0.9789, 0.4532], ["Si", 0.7619, 0.2729, 0.4519], ["Si", 0.5308, 0.524, 0.4543], ["Si", 0.7257, 0.7392, 0.4587], ["Si", 0.1256, 0.3703, 0.4156], ["Si", 0.3763, 0.1305, 0.4129], ["Si", 0.1182, 0.8833, 0.4093], ["Si", 0.3722, 0.6254, 0.4141], ["Si", 0.6287, 0.3847, 0.407], ["Si", 0.8748, 0.1294, 0.4104], ["Si", 0.6266, 0.8751, 0.4093], ["Si", 0.8811, 0.6284, 0.4183], ["Si", 0.0025, 0.2512, 0.3654], ["Si", 0.2522, 0.0036, 0.3651], ["Si", 0.9984, 0.7491, 0.3666], ["Si", 0.2494, 0.4978, 0.3678], ["Si", 0.5008, 0.2534, 0.3656], ["Si", 0.7524, 0.0018, 0.3652], ["Si", 0.4974, 0.7477, 0.3654], ["Si", 0.7584, 0.509, 0.3653], ["Si", 0.125, 0.125, 0.3196], ["Si", 0.375, 0.375, 0.3196], ["Si", 0.125, 0.625, 0.3196], ["Si", 0.375, 0.875, 0.3196], ["Si", 0.625, 0.125, 0.3196], ["Si", 0.875, 0.375, 0.3196], ["Si", 0.625, 0.625, 0.3196], ["Si", 0.875, 0.875, 0.3196], ["Si", 0.0, 0.0, 0.274], ["Si", 0.25, 0.25, 0.274], ["Si", 0.0, 0.5, 0.274], ["Si", 0.25, 0.75, 0.274], ["Si", 0.5, 0.0, 0.274], ["Si", 0.75, 0.25, 0.274], ["Si", 0.5, 0.5, 0.274], ["Si", 0.75, 0.75, 0.274], ["Si", 0.125, 0.375, 0.2283], ["Si", 0.375, 0.125, 0.2283], ["Si", 0.125, 0.875, 0.2283], ["Si", 0.375, 0.625, 0.2283], ["Si", 0.625, 0.375, 0.2283], ["Si", 0.875, 0.125, 0.2283], ["Si", 0.625, 0.875, 0.2283], ["Si", 0.875, 0.625, 0.2283], ["Si", 0.0, 0.25, 0.1827], ["Si", 0.25, 0.0, 0.1827], ["Si", 0.0, 0.75, 0.1827], ["Si", 0.25, 0.5, 0.1827], ["Si", 0.5, 0.25, 0.1827], ["Si", 0.75, 0.0, 0.1827], ["Si", 0.5, 0.75, 0.1827], ["Si", 0.75, 0.5, 0.1827], ["Si", 0.125, 0.125, 0.137], ["Si", 0.375, 0.375, 0.137], ["Si", 0.125, 0.625, 0.137], ["Si", 0.375, 0.875, 0.137], ["Si", 0.625, 0.125, 0.137], ["Si", 0.875, 0.375, 0.137], ["Si", 0.625, 0.625, 0.137], ["Si", 0.875, 0.875, 0.137], ["Si", 0.0026, 0.9931, 0.092], ["Si", 0.2486, 0.2508, 0.091], ["Si", 0.9922, 0.5042, 0.0879], ["Si", 0.2477, 0.7541, 0.0911], ["Si", 0.4957, 0.9985, 0.0904], ["Si", 0.7482, 0.2549, 0.0921], ["Si", 0.5071, 0.4929, 0.0912], ["Si", 0.7556, 0.7464, 0.0891], ["Si", 0.1099, 0.3609, 0.0444], ["Si", 0.3699, 0.1265, 0.0441], ["Si", 0.1277, 0.8773, 0.0419], ["Si", 0.3804, 0.6253, 0.0493], ["Si", 0.6433, 0.3865, 0.0423], ["Si", 0.8692, 0.1166, 0.0517], ["Si", 0.6239, 0.8695, 0.0462], ["Si", 0.8728, 0.6258, 0.0349], ["Si", 0.9963, 0.2123, 0.0008], ["Si", 0.223, 0.0289, 0.9964], ["Si", 0.0312, 0.733, 0.9939], ["Si", 0.2164, 0.5258, 0.0169], ["Si", 0.5244, 0.2376, 0.0073], ["Si", 0.7233, 0.0235, 0.0047], ["Si", 0.5176, 0.727, 0.0011], ["Si", 0.7302, 0.5407, 0.9777], ["Hf", 0.592, 0.8793, 0.5485], ["O", 0.834, 0.8876, 0.7693], ["Hf", 0.2995, 0.7135, 0.5568], ["O", 0.3569, 0.0236, 0.8528], ["O", 0.1171, 0.6194, 0.8662], ["O", 0.6277, 0.6305, 0.472], ["O", 0.5292, 0.2318, 0.7835], ["O", 0.4323, 0.6534, 0.708], ["O", 0.7045, 0.5853, 0.7938], ["Hf", 0.2213, 0.0241, 0.8063], ["O", 0.6198, 0.1276, 0.9901], ["O", 0.9317, 0.4185, 0.7418], ["O", 0.6424, 0.7769, 0.7334], ["Be", 0.1732, 0.5487, 0.8223], ["O", 0.224, 0.6356, 0.7831], ["O", 0.4752, 0.7447, 0.5482], ["Hf", 0.5488, 0.3521, 0.9065], ["Hf", 0.4025, 0.3848, 0.5494], ["Hf", 0.5159, 0.3246, 0.6529], ["O", 0.354, 0.7591, 0.8736], ["O", 0.0368, 0.4929, 0.5111], ["Hf", 0.9565, 0.4971, 0.6767], ["O", 0.7663, 0.5858, 0.7041], ["O", 0.225, 0.9611, 0.6786], ["O", 0.4951, 0.7239, 0.7902], ["O", 0.2102, 0.759, 0.5032], ["Hf", 0.1157, 0.7848, 0.644], ["O", 0.8647, 0.3703, 0.4714], ["O", 0.2205, 0.3801, 0.7619], ["Hf", 0.757, 0.0258, 0.895], ["O", 0.2941, 0.4739, 0.8417], ["O", 0.6562, 0.7679, 0.8573], ["O", 0.1215, 0.1162, 0.4738], ["O", 0.7095, 0.4223, 0.9366], ["Hf", 0.885, 0.5365, 0.7946], ["O", 0.5628, 0.9927, 0.8953], ["O", 0.1124, 0.1595, 0.6319], ["Hf", 0.5278, 0.1111, 0.842], ["O", 0.5099, 0.4272, 0.6011], ["O", 0.1359, 0.6201, 0.9876], ["Be", 0.7223, 0.4644, 0.6831], ["O", 0.1103, 0.1246, 0.9836], ["O", 0.1385, 0.4638, 0.6829], ["O", 0.0091, 0.406, 0.9055], ["Hf", 0.4344, 0.8217, 0.7359], ["Hf", 0.3618, 0.9843, 0.6344], ["O", 0.7858, 0.6328, 0.9364], ["O", 0.7437, 0.8171, 0.5082], ["O", 0.5932, 0.6064, 0.9832], ["O", 0.7577, 0.8589, 0.6571], ["O", 0.2975, 0.8171, 0.6149], ["Hf", 0.0466, 0.0463, 0.6845], ["Hf", 0.2791, 0.5408, 0.7236], ["Be", 0.1348, 0.0546, 0.5983], ["Hf", 0.4758, 0.1126, 0.7358], ["O", 0.3171, 0.1536, 0.7719], ["Hf", 0.0501, 0.2912, 0.7707], ["O", 0.291, 0.5348, 0.5436], ["O", 0.798, 0.2863, 0.5724], ["O", 0.9011, 0.2477, 0.9616], ["Be", 0.8602, 0.356, 0.6084], ["O", 0.9433, 0.9674, 0.5], ["O", 0.8861, 0.6639, 0.8474], ["Be", 0.802, 0.1374, 0.7251], ["O", 0.0707, 0.9922, 0.7568], ["O", 0.2874, 0.2477, 0.5117], ["O", 0.2424, 0.3573, 0.5972], ["Be", 0.8269, 0.9361, 0.5228], ["O", 0.9647, 0.674, 0.7568], ["O", 0.4694, 0.2069, 0.5607], ["O", 0.1957, 0.7068, 0.7015], ["O", 0.5993, 0.4264, 0.7005], ["Be", 0.0562, 0.4897, 0.8715], ["Hf", 0.6666, 0.8536, 0.7994], ["Hf", 0.8603, 0.3161, 0.9011], ["O", 0.1355, 0.6533, 0.5937], ["O", 0.7449, 0.006, 0.559], ["Hf", 0.1095, 0.7966, 0.755], ["O", 0.5261, 0.9992, 0.5064], ["Hf", 0.0112, 0.7707, 0.8767], ["O", 0.4888, 0.9566, 0.6904], ["O", 0.2782, 0.9808, 0.9487], ["O", 0.0587, 0.943, 0.6158], ["Hf", 0.9265, 0.0303, 0.8099], ["O", 0.4934, 0.4439, 0.4981], ["O", 0.6549, 0.2109, 0.8871], ["O", 0.2734, 0.0587, 0.5791], ["O", 0.0486, 0.4516, 0.8182], ["O", 0.6577, 0.1176, 0.7177], ["O", 0.6858, 0.2084, 0.4921], ["O", 0.3718, 0.8805, 0.4617], ["O", 0.0056, 0.8574, 0.6977], ["Hf", 0.7208, 0.6027, 0.876], ["O", 0.5132, 0.9711, 0.7792], ["Hf", 0.2149, 0.297, 0.6616], ["O", 0.9911, 0.4208, 0.6126], ["Hf", 0.1184, 0.4839, 0.5693], ["O", 0.0945, 0.8776, 0.8273], ["O", 0.445, 0.4901, 0.7734], ["Hf", 0.676, 0.0197, 0.6582], ["O", 0.8026, 0.4396, 0.8505], ["O", 0.0163, 0.7839, 0.9427], ["O", 0.8072, 0.3947, 0.6546], ["O", 0.9555, 0.6689, 0.6583], ["O", 0.8589, 0.0816, 0.6812], ["Be", 0.3425, 0.1497, 0.5477], ["Hf", 0.4032, 0.9034, 0.9098], ["O", 0.0877, 0.1547, 0.8171], ["Hf", 0.5901, 0.5868, 0.7423], ["O", 0.4666, 0.8013, 0.9586], ["Hf", 0.8339, 0.7696, 0.7064], ["O", 0.4687, 0.3037, 0.9611], ["O", 0.7847, 0.9795, 0.9576], ["O", 0.3868, 0.1752, 0.6699], ["O", 0.8847, 0.1704, 0.7659], ["O", 0.4325, 0.2695, 0.861], ["O", 0.8824, 0.1511, 0.8686], ["O", 0.7026, 0.0271, 0.8248], ["O", 0.1003, 0.2173, 0.7116], ["O", 0.2838, 0.8815, 0.7662], ["Hf", 0.3696, 0.3384, 0.8004], ["O", 0.8832, 0.9144, 0.8663], ["Hf", 0.4075, 0.6216, 0.8384], ["Hf", 0.6675, 0.1785, 0.557], ["O", 0.54, 0.9569, 0.6071], ["O", 0.5378, 0.5264, 0.8744], ["O", 0.363, 0.4029, 0.6837], ["O", 0.6297, 0.1847, 0.6297]]}, "definitions": "The barrier for holes is the channel's valence edge less the insulator's, and that for electrons is the insulator's conduction edge less the channel's. By our own rule, the glass's valence edge passes over one filled level for every 20 anions, which in oxides usually puts it 0.2 to 0.7 eV under the highest, and with nitrogen can put it further. Its conduction edge passes over up to as many empty levels that are spread over fewer than ten atoms.", "run_times": ["r²SCAN and HSE06 on the channel's crystal in our DFT code (8 atoms): 26 s on 16 vCPUs (Intel Xeon).", "melt, quench and vibrations of the glass with PET-MAD, 6 runs (98 atoms): 2,570 to 3,251 s each on 4 vCPUs (AMD EPYC).", "r²SCAN relaxation of the glass in our DFT code, 6 runs (98 atoms): 114 to 414 s each on 16 vCPUs (AMD EPYC, Intel Xeon).", "levels of the glass in our DFT code, once with HSE06 and twice with dielectric-dependent PBE0, 6 runs (98 atoms): 385 to 1,327 s each on 16 vCPUs (AMD EPYC, Intel Xeon).", "melt and quench of the insulator on the channel with PET-MAD, 10 runs (216 atoms): 940 to 1,894 s each on 16 vCPUs (AMD EPYC).", "r²SCAN relaxation of the stack in our DFT code, 10 runs (216 atoms): 102 to 387 s each on 16 vCPUs (AMD EPYC, Intel Xeon)."]}